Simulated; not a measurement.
{"formula": "Zn2V2O7", "space_group": "C2/m", "property": "Seebeck coefficient against doping and temperature", "of": {"carriers": "electrons"}, "method": {"name": "Boltzmann equation at a constant relaxation time, on r²SCAN's bands with spin–orbit coupling", "program": "The DFT code and BoltzTraP2 26.3.1"}, "notes": ["BoltzTraP2 interpolated the bands from 362 k-points that symmetry leaves distinct, and misses further points near the edges by about 1 meV.", "Each mass is that of one parabolic band with as many electrons and the same conductivity or Seebeck coefficient.", "The values without an axis are for grains of all orientations side by side. In so low a symmetry the axes are the conductivity's principal ones, which are found anew at each doping and temperature.", "While one sign of carrier conducts, the coefficient depends on how the relaxation time changes with energy, and not on its length. The second set of values has scattering in proportion to the density of states, which in doped crystals missed measurements by more, nearly always falling short, and sometimes had the wrong sign.", "Doping only moves the Fermi level in the static crystal's bands, which is crude at 10²¹ per cm³. Phonon drag and polarons are left out, and whether the crystal can be so doped or so heated isn't calculated.", "The remaining notes are on the crystal's structure and ground state.", "In our tests on thirteen oxides of pentavalent V, the gap in r²SCAN was from 13% narrower than the measured one to 30% wider, and more often wider."], "caution": "Some of these results are doubtful; see the notes after them.", "structure": {"cell": {"a": 6.576, "b": 8.436, "c": 4.98, "beta": 105.38}, "sites": [["Zn", "4g", 0, 0.3145, 0], ["V", "4i", 0.2353, 0, 0.4005], ["O", "2c", 0, 0, 0.5], ["O", "4i", 0.4223, 0, 0.7234], ["O", "8j", 0.2224, 0.1672, 0.2091]], "relaxed_in": "r²SCAN", "starting_structure": "a calculated one from the Materials Project"}, "values": {"net_doping_per_cm3": [1e+18, 1e+19, 1e+20, 1e+21], "seebeck_coefficient_microvolt_per_K": {"300 K": [-648, -452, -274, -143], "600 K": [-787, -588, -392, -207], "900 K": [-831, -633, -435, -240]}, "seebeck_coefficient_with_scattering_by_density_of_states_microvolt_per_K": {"300 K": [-515, -318, -134, -30], "600 K": [-663, -465, -271, -113], "900 K": [-745, -547, -351, -172]}, "seebeck_coefficient_by_axis_microvolt_per_K": {"best conducting": {"300 K": [-626, -430, -250, -156], "600 K": [-804, -606, -409, -220], "900 K": [-843, -645, -447, -250]}, "second": {"300 K": [-675, -479, -300, -123], "600 K": [-762, -564, -368, -186], "900 K": [-811, -613, -415, -221]}, "third": {"300 K": [-652, -456, -279, -154], "600 K": [-796, -598, -402, -216], "900 K": [-839, -640, -442, -246]}}, "conductivity_over_relaxation_time_1e18_per_ohm_m_s": {"300 K": [0.014, 0.14, 1.3, 10], "600 K": [0.0092, 0.092, 0.9, 8.2], "900 K": [0.0073, 0.073, 0.72, 6.8]}, "conductivity_over_relaxation_time_by_axis_1e18_per_ohm_m_s": {"best conducting": {"300 K": [0.02, 0.19, 1.8, 13], "600 K": [0.012, 0.12, 1.2, 11], "900 K": [0.01, 0.1, 1.0, 9.9]}, "second": {"300 K": [0.015, 0.15, 1.4, 12], "600 K": [0.011, 0.11, 1.0, 8.9], "900 K": [0.0076, 0.076, 0.75, 6.9]}, "third": {"300 K": [0.0066, 0.065, 0.61, 5.0], "600 K": [0.0047, 0.047, 0.46, 4.3], "900 K": [0.0039, 0.039, 0.39, 3.7]}}, "fermi_level_above_the_conduction_band_bottom_eV": {"300 K": [-0.12, -0.06, 0.01, 0.09], "600 K": [-0.33, -0.21, -0.08, 0.05], "900 K": [-0.56, -0.38, -0.2, -0.01]}, "conductivity_mass_in_electron_masses": {"300 K": [2.1, 2.1, 2.2, 2.8], "600 K": [3.1, 3.1, 3.1, 3.4], "900 K": [3.9, 3.9, 3.9, 4.1]}, "seebeck_mass_in_electron_masses": {"300 K": [3.3, 3.4, 3.8, 5.7], "600 K": [4.8, 4.8, 4.9, 5.1], "900 K": [4.6, 4.6, 4.6, 4.5]}, "highest_power_factor_over_relaxation_time_1e10_W_per_m_K2_s": {"300 K": 21, "600 K": 35, "900 K": 39}, "doping_at_that_power_factor_per_cm3": {"300 K": 1e+21, "600 K": 1e+21, "900 K": 1e+21}, "seebeck_coefficient_at_that_power_factor_microvolt_per_K": {"300 K": -143, "600 K": -207, "900 K": -240}, "gap_of_these_bands_eV": 2.4}, "ground_state": {"method": "r²SCAN", "program": "dft", "energy_above_hull_meV_per_atom": 23, "magnetic_order": "none"}, "notes_on_the_results": {"notes": ["The bands have a gap of 2.40 eV, against a gap of 2.40 eV without spin–orbit coupling.", "Within 0.3 eV of their bottom, the conduction bands have minima at the zone-boundary point k = (0, 1, 0) (one valley), at a point near k = (0.47, 0.08, −0.29) (2 valleys, 0.07 eV higher) and at a point near k = (0.53, 0, −0.13) (2 valleys, 0.24 eV higher). Here k is in the reciprocal axes of the conventional cell. Valleys with a barrier of under 15 meV between them count as one.", "The highest power factor is sought among the dopings of 10¹⁷ to 10²¹ per cm³ that give the coefficient the carriers' own sign, and leave the Fermi level within 0.5 eV of the gap. At 300, 600 and 900 K it is still rising at one of those limits.", "The remaining notes are on the crystal's structure and ground state.", "The crystal lies 23 meV per atom above another structure of this formula, one from the Materials Project in space group C2/c."], "on_the_method": {"known_error": "In our only tests with gaps over 1 eV in r²SCAN, on three oxides and TiCoSb, whose gaps reach 2.2 eV, it fell short of all 14 measured coefficients, typically by a third."}}, "run_times": {"this_property": ["r²SCAN+SOC single point with band energies, 3 runs (11 atoms, 80 k-points): from 7 s (bands at 12 k-points) to 23 s (bands at 302 k-points) on 16 vCPUs (AMD EPYC), summing to 44 s.", "BoltzTraP2, band interpolation and Boltzmann transport (11 atoms, 10 bands, 362 irreducible k-points): 7 s on 4 vCPUs (AMD EPYC).", "BoltzTraP2, band interpolation and search for valleys (11 atoms, 10 bands, 362 irreducible k-points): 4 s on 4 vCPUs (AMD EPYC).", "Together these used 12 vCPU-minutes."]}}